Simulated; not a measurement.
{"subject": "Diffusion of one Cu adatom on two layers of pseudomorphic Cu on Rh(111)", "series": ["Adatoms on two layers of pseudomorphic Cu on Rh(111), in which the adatom changes", "Cu adatoms on Rh(111), with a pseudomorphic cap beneath them, in which the cap changes"], "substrate": "The cell has Cu₃₂Rh₄₈ and one adatom, in 10.69 × 10.69 Å at 60°, and is 24.1 Å high. It was cut from the fcc crystal (a = 3.780 Å in PBEsol), with close-packed rows along x, and its lowest 32 atoms are held. The added element's arrangement is a chosen model, begun on the sites that continue the metal's own stacking, and wasn't compared with others, such as mixed, clustered or misfitted ones. The clean slab was relaxed in each semilocal method, also from one random shake, which found nothing lower by over 0.02 eV. No other reconstruction was tried, whatever the real face does.", "method": {"PBEsol": "Plane-wave PAW in the DFT code, with a cutoff of 420 eV (the middle of a smooth one), 3 × 3 k-points centred on Γ, Gaussian smearing of 0.15 eV extrapolated to zero, and a dipole correction. Sites and saddles were run without spin, unless a test of each found a lower magnetic state. Each site and saddle is converged to 0.03 eV/Å on DFT's own forces, and each saddle's DFT curvature along its path is negative or nearly zero, unless a doubt says otherwise. Forces had an SCF tolerance of 1e-6 eV an atom, which is looser than the default. Each energy had the default, and the program's search for lower electronic states. In a magnetic slab that search keeps the order of the slab's moments.", "r²SCAN+rVV10": "Converged in the same way at its own lattice constant (+0.2%), with a cutoff of 450 eV. Its points began at PBEsol's, and it had no search of its own for other sites or paths.", "RPBE": "Converged in the same way at its own lattice constant (+1.9%), with a cutoff of 420 eV. Its points began at PBEsol's, and it had no search of its own for other sites or paths.", "search": "The learned potential PET-MAD-S v1.6.0 and then PET-OMAD-S v1.0.0, corrected to this case's 10 PBEsol points, proposed the structures. From 6 unlike places it found 2 sites and traced 1 path between sites, and 4 exchanges with one surface atom, of which DFT followed the lowest if it came within about 0.6 eV of the hops. Every energy here is DFT's, but which sites a saddle joins, and the stability of each point in other directions, rest on that corrected potential. An exchange that DFT didn't follow can still end far below the adatom's lowest site.", "left_out": "The energies have no zero-point or thermal part, and no spin–orbit coupling. The cell is neutral, and the surface has no defects but those named."}, "known_errors": ["No measurement on a strained, capped, alloyed or partly covered metal was compared. Against 87 measured barriers on flat faces, mostly of metals, r²SCAN+rVV10's median error is 26% (0.08 eV), more often too high than too low, which misses our mark of 20%. Between cases that share an adatom or a substrate and differ by over 0.1 eV, it has the right order in 169 of 186 pairs, with a mean error of 47% of the mean difference. The measurements have errors too, and those of different laboratories sometimes differ severalfold. On the 67 that all three have, the median errors are 25% in r²SCAN+rVV10, 26% in PBEsol and 19% in RPBE.", "Against 26 measured adsorption energies of metal atoms, nearly all on metals, r²SCAN+rVV10's median error is 26% (0.53 eV; always guessing the measured median gives 15%), and it binds too strongly in 21. That misses our mark of 10%.", "A harder search from other starts, begun on another potential, was made for 24 random cases of this sort. It changed none of 31 barriers by over 0.03 eV, and 2 more had a value in only one of the searches. Rearranged structures are only met by chance, and it met one over 0.1 eV below the usual search's lowest in 1 of those cases. In one its lowest site was 1.6 eV (20%) higher.", "In 15 random cases on flat metals, two more layers with a finer k-mesh and more vacuum changed barriers by a mean of 0.01 eV (2% of their mean size) and at most 0.03 eV, and adsorption energies by a mean of 0.04 eV (1% or less of their mean size) and at most 0.14 eV. In 1 case the larger cell gave no barrier. In one more the two cells' lowest sites were unlike structures, 2.8 eV apart.", "In 11 random cases on flat metals, a wider cell changed barriers by a mean of 0.01 eV (3% of their mean size) and at most 0.07 eV, and adsorption energies by a mean of 0.04 eV (1% of their mean size) and at most 0.11 eV. In one more the two cells' lowest sites were unlike structures, 1.1 eV apart."], "meanings": "An adsorption energy is from the clean slab and the free atom, and is negative where the atom binds. A barrier for hopping is the highest saddle on the lowest route that was found from the adatom's lowest site to a copy of it, less that site's energy. A structure counts as rearranged, and not as a site, if an atom of the slab has left its place, or if the adatom lies over 2 Å below where it would touch the slab from above (by covalent radii).", "doubts": ["Some of these results are doubtful; see the notes after them."], "energies_eV": {"barrier for hopping, in the easiest direction": {"PBEsol": 0.055, "r²SCAN+rVV10": 0.053, "RPBE": 0.059}, "adsorption energy": {"PBEsol": -3.111, "r²SCAN+rVV10": -3.165, "RPBE": -2.32}}, "agreement_between_methods": ["The barrier for hopping spans 0.006 eV among these 3 methods, or 11% of their mean size.", "The adsorption energy spans 0.845 eV among these 3 methods, or 29% of their mean size.", "They agree on the sign of each energy that more than one of them gives."], "rates_per_second": {"about": "At 25, 100, 250 and 400 °C, for crossing one copy of that saddle from the site that its barrier counts from, by transition-state theory with no tunnelling or recrossing. Every method takes PBEsol's prefactors, which treat the adatom alone, on a held slab, as a quantum harmonic oscillator. The prefactors haven't been checked against measurements, and an error of 0.1 eV in a barrier changes a rate 49-fold at 25 °C and 5.6-fold at 400 °C.", "hopping, in the easiest direction": {"prefactor": "2.2e12, 2.2e12, 2.2e12, 2.2e12 (from vibrations of 3.0, 3.0 and 5.4 THz at the site, and 4.2 and 5.4 THz across the saddle)", "note": "The barrier is under 3 kT from 25 °C in PBEsol, r²SCAN+rVV10 and RPBE. The motion is then no longer by separate hops, and the rate is only a scale.", "PBEsol": "2.6e11, 3.9e11, 6.4e11, 8.4e11", "r²SCAN+rVV10": "2.8e11, 4.2e11, 6.7e11, 8.7e11", "RPBE": "2.2e11, 3.5e11, 5.9e11, 7.9e11", "fastest_over_slowest": "1.3, 1.2, 1.1, 1.1"}}, "routes_in_PBEsol": {"barrier for hopping, in the easiest direction": "Routes of this height span the whole plane. On the corrected potential one of them has 2 moves, of 1.5 and 1.6 Å, and advances by (-1.3, -2.3) Å."}, "sites_and_saddles_in_PBEsol": {"lowest site": {"place": "an fcc hollow (above no atom of the second layer)", "nearest_neighbours_A": "3 Cu at 2.35", "height_over_the_clean_slab's_outermost_atom_A": 1.74, "most_displaced_atom_of_the_slab": "Cu, by 0.06 Å", "adatom's_Bader_charge_e": -0.02, "adatom's_Hirshfeld_moment_muB": 0.0, "change_in_the_work_function_eV": -0.19, "atoms_around_the_adatom_A": "Cu 0.00 0.00 0.00; Cu 0.00 1.60 -1.72; Cu -1.38 -0.80 -1.72; Cu 1.38 -0.80 -1.72; Cu 2.65 1.53 -1.72; Cu -2.65 1.53 -1.72; Cu 0.00 -3.06 -1.72; Cu 1.33 0.77 -3.67; Cu -1.33 0.77 -3.67; Cu 0.00 -1.54 -3.67"}, "saddle of the hop": {"energy_over_the_lowest_site_eV": 0.055, "place": "a bridge", "nearest_neighbours_A": "2 Cu at 2.29, 1 Cu at 2.61", "height_over_the_clean_slab's_outermost_atom_A": 1.68, "most_displaced_atom_of_the_slab": "Cu, by 0.19 Å", "adatom's_Bader_charge_e": -0.02, "adatom's_Hirshfeld_moment_muB": 0.0, "change_in_the_work_function_eV": -0.17, "adatom's_rough_share_of_the_motion_along_the_path": 0.95, "atoms_around_the_adatom_A": "Cu 0.00 0.00 0.00; Cu -0.67 -1.37 -1.72; Cu 0.85 1.26 -1.72; Cu -1.79 1.03 -1.59; Cu 1.95 -1.12 -1.61; Cu -0.55 0.31 -3.61; Cu -3.27 -1.23 -1.67; Cu -0.57 3.44 -1.67; Cu 0.76 -3.54 -1.68; Cu 3.45 1.11 -1.68; Cu 2.10 0.34 -3.61; Cu 0.76 -1.99 -3.61"}, "other site 1": {"energy_over_the_lowest_site_eV": 0.017, "place": "an hcp hollow (above an atom of the second layer)", "nearest_neighbours_A": "3 Cu at 2.35", "height_over_the_clean_slab's_outermost_atom_A": 1.75, "most_displaced_atom_of_the_slab": "Cu, by 0.06 Å", "adatom's_Bader_charge_e": -0.02, "adatom's_Hirshfeld_moment_muB": 0.0, "change_in_the_work_function_eV": -0.19, "atoms_around_the_adatom_A": "Cu 0.00 0.00 0.00; Cu 0.00 -1.59 -1.73; Cu 1.38 0.80 -1.73; Cu -1.38 0.80 -1.73; Cu 2.65 -1.53 -1.73; Cu 0.00 3.06 -1.73; Cu -2.66 -1.53 -1.73; Cu 0.00 0.00 -3.67"}}, "clean_surface": {"work_function_eV": {"PBEsol": 4.66, "r²SCAN+rVV10": 4.6, "RPBE": 4.34}, "top_layer's_d_band_centre_from_the_Fermi_level_eV": {"PBEsol": {"Cu": -2.29}}, "largest_Hirshfeld_moment_of_an_atom_muB": {"PBEsol": 0.0, "r²SCAN+rVV10": 0.44, "RPBE": 0.0}}, "free_atom": {"moment_muB": {"PBEsol": 1.0, "r²SCAN+rVV10": 1.0, "RPBE": 1.0}}, "notes_on_the_results": {"doubts": ["For the lowest site, saddle of the hop and other site 1, the program warned in r²SCAN+rVV10 that it couldn't confirm the electronic state as the lowest.", "For the saddle of the hop, other site 1 and clean slab, the program warned in RPBE that it couldn't rule out a lower magnetic state.", "The clean slab is magnetic in r²SCAN+rVV10 (up to 0.44 μB on an atom), but not in PBEsol and RPBE. That magnetism may be an error of the functional, which its values then carry."]}, "run_times": ["r²SCAN+rVV10 relaxation of a bulk metal in the DFT code (1 atoms): 9 s on 8 vCPUs (AMD EPYC).", "r²SCAN+rVV10 relaxation of a clean slab (80 atoms): 2,062 s on 16 vCPUs (Intel Xeon).", "PBEsol relaxation of a bulk metal in the DFT code (1 atoms): 8 s on 8 vCPUs (AMD EPYC).", "PBEsol relaxation of a clean slab, 2 runs (80 atoms): 46 to 319 s each on 16 vCPUs (AMD EPYC).", "search for sites and paths on the learned potential PET-MAD-S v1.6.0 (81 atoms): 269 s on 8 vCPUs (AMD EPYC).", "PBEsol single points that steer the search in the DFT code, 2 runs (81 atoms): 65 to 171 s each on 16 vCPUs (AMD EPYC, Intel Xeon 6975P-C).", "search for sites and paths on the learned potential PET-OMAD-S v1.0.0, corrected to the DFT points so far, 3 runs (81 atoms): 139 to 314 s each on 8 vCPUs (AMD EPYC).", "PBEsol points that settle a minimum, and its search for lower states, in the DFT code, 3 runs (81 atoms): 306 to 983 s each on 16 vCPUs (AMD EPYC, Intel Xeon, Intel Xeon 6975P-C).", "PBEsol points that settle a saddle, and its search for lower states, in the DFT code (81 atoms): 861 s on 16 vCPUs (AMD EPYC 9755).", "PBEsol single point of a clean slab, with the search for lower states, in the DFT code (80 atoms): 616 s on 16 vCPUs (Intel Xeon).", "PBEsol states of a free atom in the DFT code (1 atoms): 11 s on 8 vCPUs (AMD EPYC).", "PBEsol single points for the adatom's vibrations in the DFT code, 2 runs (81 atoms): 181 to 423 s each on 16 vCPUs (AMD EPYC, Intel Xeon).", "r²SCAN+rVV10 single point of a clean slab, with the search for lower states, in the DFT code (80 atoms): 842 s on 16 vCPUs (Intel Xeon).", "r²SCAN+rVV10 states of a free atom in the DFT code (1 atoms): 31 s on 8 vCPUs (AMD EPYC).", "r²SCAN+rVV10 points that settle a minimum, and its search for lower states, in the DFT code, 2 runs (81 atoms): 796 to 815 s each on 16 vCPUs (AMD EPYC).", "r²SCAN+rVV10 points that settle a saddle, and its search for lower states, in the DFT code (81 atoms): 1,303 s on 16 vCPUs (Intel Xeon 6975P-C).", "RPBE relaxation of a bulk metal in the DFT code (1 atoms): 8 s on 8 vCPUs (AMD EPYC).", "RPBE relaxation of a clean slab, 2 runs (80 atoms): 97 to 1,158 s each on 16 vCPUs (AMD EPYC, Intel Xeon).", "RPBE single point of a clean slab, with the search for lower states, in the DFT code (80 atoms): 799 s on 16 vCPUs (AMD EPYC).", "RPBE states of a free atom in the DFT code (1 atoms): 11 s on 8 vCPUs (AMD EPYC).", "RPBE points that settle a minimum, and its search for lower states, in the DFT code, 2 runs (81 atoms): 1,095 to 1,498 s each on 16 vCPUs (Intel Xeon).", "RPBE points that settle a saddle, and its search for lower states, in the DFT code (81 atoms): 1,780 s on 16 vCPUs (Intel Xeon)."]}